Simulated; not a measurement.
{"formula": "Na3Ba2NpO6", "space_group": "C2/m", "property": "relaxed structure and formation energy", "method": {"name": "r²SCAN+U (U = 1 eV on Np)", "program": "dft", "known_error": "On 18 oxides and halides of Np and Pu in our tests, each left out of the fit of its elements' energies, it missed measured formation enthalpies by 0.04 eV per atom on average, but, partly against estimated enthalpies, it put some halides 0.05 to 0.27 too low."}, "notes": ["A learned potential took the relaxation's first steps, and DFT finished it. No distortion of lower symmetry was looked for, except any that an order of spins or orbitals brings, so the crystal may be unstable against one.", "The values with spin–orbit coupling rest on a further run, with no atom moved and the spins started along c. All the others leave it out.", "The hull is built from a list of measured and predicted phases of these elements, in the same method. Most of those were relaxed by a learned potential and then loosely by DFT, which in a few left the potential's cell as it was.", "The energies of the metals with a U, and of O₂, F₂ and Cl₂, each have a shift that is fitted to measured formation enthalpies.", "A label such as Na1 counts that element's sites, in the structure's order.", "The formation energy is relative to bcc Na, bcc Ba, Np's fitted energy and O₂'s fitted energy.", "Our list of phases has no other structure of this formula, so none was compared.", "The moments on neptunium are the spins alone, without the orbital moment, which opposes the spin and is usually as large or larger. The real moments on neptunium, and their order, may be quite different, or they may vanish.", "Neptunium has no stable isotope, so this crystal is radioactive.", "The formation energy isn't corrected for spin–orbit coupling.", "In our tests on NpO₂ and PuO₂, the gap in r²SCAN+U was 0.9 to 1.4 eV too narrow (against the measured gaps in McCleskey et al., J. Appl. Phys. 113, 013515, 2013).", "With spin–orbit coupling a gap in r²SCAN+U is usually too narrow, so it needn't be nearer the real one than the gap without.", "r²SCAN+U can choose the wrong magnetic order, or give one to a crystal that really has none."], "caution": "Some of these results are doubtful; see the notes after them.", "values": {"formation_energy_eV_per_atom": -2.594, "energy_above_hull_meV_per_atom": 46, "band_gap_eV": 1.62, "gap_is_direct": false, "least_direct_gap_eV": 1.8, "density_g_per_cm3": 5.49, "volume_Å3_per_atom": 17.07, "magnetic_order": "ferromagnetic", "kind_of_order_is_decided_in_this_method": false, "net_moment_μB_per_formula_unit": 2.0, "band_gap_with_spin_orbit_eV": 1.51, "dimensions_of_bonding": 3, "is_polar": false, "nearest_neighbours_Å": {"Np–O": 2.15, "Na–O": 2.36, "Ba–O": 2.64}, "neighbours": {"Na1": "6 O (4 at 2.55 and 2 at 2.83 Å) [NaO₆ octahedron, uneven bonds, angles 74 to 106°]", "Na2": "4 O (2 at 2.36 and 2 at 2.41 Å) [NaO₄, with angles of 82, 99, 101 and 178°]", "Ba": "6 O (2 at 2.64, 2 at 2.68 and 2 at 2.74 Å)", "Np": "6 O (4 at 2.15 and 2 at 2.20 Å) [NpO₆ octahedron]", "O1": "1 Np at 2.20 Å, 3 Na (2 at 2.36 and 1 at 2.83 Å) and 2 Ba at 2.64 Å", "O2": "1 Np at 2.15 Å, 2 Na at 2.41 and 2.55 Å and 2 Ba at 2.68 and 2.74 Å"}, "shortest_distances_of_other_pairs_Å": {"Na–Na": 2.99, "Na–Np": 3.31, "Na–Ba": 3.54, "Ba–Ba": 3.69, "Ba–Np": 3.75}, "lowest_mixture_of_other_formulas": [{"formula": "Na5NpO5", "space_group": "C2/m", "share_of_atoms": 0.458, "formation_energy_eV_per_atom": -2.25, "structure_is_from": "OQMD"}, {"formula": "NaBa3NpO6", "space_group": "R-3c", "share_of_atoms": 0.458, "formation_energy_eV_per_atom": -2.995, "structure_is_by_analogy": true}, {"formula": "BaO", "space_group": "Fm-3m", "share_of_atoms": 0.083, "formation_energy_eV_per_atom": -2.833, "structure_is_from": "the Materials Project"}], "energy_above_that_mixture_meV_per_atom": 46}, "structure": {"cell": {"a": 6.389, "b": 11.537, "c": 5.903, "beta": 109.73}, "sites": [["Na", "2a", 0, 0, 0], ["Na", "4g", 0, 0.3703, 0], ["Ba", "4h", 0, 0.1696, 0.5], ["Np", "2d", 0, 0.5, 0.5], ["O", "4i", 0.2748, 0, 0.7112], ["O", "8j", 0.2049, 0.3672, 0.724]], "relaxed_in": "r²SCAN+U (U = 1 eV on Np)", "before_relaxation": {"source": "a calculated one from the Alexandria database", "space_group": "C2/m", "cell": {"a": 6.43, "b": 11.648, "c": 6.003, "beta": 109.33}, "sites": [["Na", "2a", 0, 0, 0], ["Na", "4g", 0, 0.3713, 0], ["Ba", "4h", 0, 0.1698, 0.5], ["Np", "2d", 0, 0.5, 0.5], ["O", "4i", 0.2781, 0, 0.71], ["O", "8j", 0.2016, 0.3671, 0.7212]]}}, "notes_on_the_results": {"notes": ["The lowest orders that were compared lie within 1 meV per magnetic atom of each other, so in this method the crystal would order only below about 10 K, if at all, unless other pairs of spins couple more strongly.", "Through its 6 O, Na1 shares edges with 4 Na, 4 Ba and 2 Np, and corners with 4 Ba and 2 Np. Through its 4 O, Na2 shares edges with 3 Na and 2 Np, and corners with 8 Ba. Through its 6 O, Ba shares edges with 2 Na, 3 Ba and 3 Np, and corners with 10 Na. Through its 6 O, Np shares edges with 6 Na and 6 Ba, and corners with 2 Na.", "The magnetic order is undecided, since the lowest states are too close to rank with confidence.", "The gap depends on the order: in r²SCAN+U and on the same k-points, another state, with opposed spins and no net moment, has a gap that is 0.19 eV wider.", "Occupations of the f shells' natural orbitals, out of 1 for each spin, with U = 1 eV on Np: Np, majority 1.00, 0.99, 0.30, 0.29, 0.18, 0.11, 0.09 and minority 0.18, 0.17, 0.16, 0.09, 0.08, 0.06, 0.00. These 5f orbitals are found without spin–orbit coupling, which would mix them, so the real states are combinations of them.", "The electrons with a U may settle in several states, and this is the lowest that a search found in this cell.", "The band gap is indirect, from the zone-boundary point k = (0, 1, 0.5) to a point near k = (0, 0.8, 0). Both edges of the gap belong to the majority spin. The least direct gap within one spin lies at a point near k = (0, 0.8, 0). Here k is in the reciprocal axes of the conventional cell."]}, "run_times": {"relaxation_and_ground_state": ["The learned potential PET-OMat, first guess at the structure, which DFT may not use (12 atoms): 12 s on 4 vCPUs (AMD EPYC).", "r²SCAN+U single point, 12 runs: from 11 s (12 atoms, 36 k-points, light settings) to 76 s (12 atoms, 40 k-points, spin-polarised) on 4 vCPUs (Intel Xeon), summing to 7.5 min.", "r²SCAN+U single point, 5 runs (spin-polarised): from 8 s (24 atoms, 18 k-points, light settings) to 42 s (24 atoms, 96 k-points) on 16 vCPUs, summing to 2.3 min.", "r²SCAN+U search for the lowest filling of the orbitals, 2 runs (12 atoms, 18 k-points, spin-polarised, light settings): 17 s to 1.7 min each on 4 vCPUs (Intel Xeon).", "r²SCAN+U relaxation (12 atoms, 40 k-points, spin-polarised, 9 steps): 82 s on 16 vCPUs (Intel Xeon).", "r²SCAN+U single point with band energies, 2 runs (12 atoms, 192 k-points, spin-polarised): 45 s (bands at 53 k-points) and 48 s (bands at 112 k-points) on 16 vCPUs (Intel Xeon).", "r²SCAN+U single point with band energies (12 atoms, 36 k-points, bands at 18 k-points, spin-polarised): 46 s on 4 vCPUs (Intel Xeon).", "r²SCAN+U+SOC single point with band energies, 2 runs (12 atoms, 36 k-points): 54 s (bands at 18 k-points) and 5.6 min (with a search for the band edges over many further k-points) on 16 vCPUs (Intel Xeon).", "Together these used 3.8 vCPU-hours."]}}